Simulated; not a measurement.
{"formula": "Nb5Pt4Zn", "space_group": "P4/mmm", "property": "electric field gradients and quadrupole couplings", "method": {"name": "r²SCAN", "program": "dft", "known_error": "These runs use's own PAW data, which differ from the ground state's."}, "notes": ["The gradients are for atoms at rest. Vzz is the tensor's principal value of largest size. A coupling is the size of eQVzz/h, for the isotope's tabulated quadrupole moment Q (Stone, IAEA, INDC(NDS)-0833, 2021). A site's number counts its element's sites in the structure's order.", "Spin–orbit coupling is left out, which can move the gradients at and beside Pt. In our tests it moved some heavy elements' by next to nothing, and Bi's in Bi₂Se₃ by over half."], "caution": "Some of these results are doubtful; see the notes after them.", "structure": {"cell": {"a": 2.807, "c": 20.407}, "sites": [["Nb", "1a", 0, 0, 0], ["Nb", "2g", 0, 0, 0.2015], ["Nb", "2g", 0, 0, 0.4031], ["Pt", "2h", 0.5, 0.5, 0.1008], ["Pt", "2h", 0.5, 0.5, 0.3013], ["Zn", "1d", 0.5, 0.5, 0.5]], "relaxed_in": "r²SCAN", "starting_structure": "a calculated one from the Alexandria database"}, "values": {"sites": {"Nb1": {"Vzz_1e21_V_per_m2": null}, "Nb2": {"Vzz_1e21_V_per_m2": 0.56, "asymmetry": 0.0, "isotope": "93Nb", "quadrupole_coupling_size_MHz": 4.36, "highest_NQR_line_MHz": 0.727}, "Nb3": {"Vzz_1e21_V_per_m2": 2.81, "asymmetry": 0.0, "isotope": "93Nb", "quadrupole_coupling_size_MHz": 21.8, "highest_NQR_line_MHz": 3.63}, "Pt1": {"Vzz_1e21_V_per_m2": -13.0, "asymmetry": 0.0, "Vzz_axis": "along c"}, "Pt2": {"Vzz_1e21_V_per_m2": -12.2, "asymmetry": 0.0, "Vzz_axis": "along c"}, "Zn": {"Vzz_1e21_V_per_m2": -3.8, "asymmetry": 0.0, "isotope": "67Zn", "quadrupole_coupling_size_MHz": 11.2, "highest_NQR_line_MHz": 3.37}}}, "ground_state": {"method": "r²SCAN", "program": "dft", "energy_above_hull_meV_per_atom": 36, "magnetic_order": "none"}, "notes_on_the_results": {"notes": ["In 10²¹ V/m², Vzz comes out as +0.2 (asymmetry 0.00) at Nb1. That isn't given as a value, since it changes much with the k-points.", "By Löwdin's projections in the DFT code, Pt1's d orbitals hold 8.83 electrons, and dxy + dx²−y² − (dxz + dyz)/2 − dz² is +0.01, with z along the axis of Vzz; Pt2's d orbitals hold 8.83 electrons, and dxy + dx²−y² − (dxz + dyz)/2 − dz² is 0.00, with z along the axis of Vzz. These counts move charge from anions to cations, so they compare only between sites with like neighbours, and to about 0.03 electron. A positive imbalance makes Vzz more positive, but uneven p orbitals, which aren't counted, often outweigh it.", "The gradient at Pt1 and Pt2 is what is left of large parts that cancel.", "At Nb2, Nb3 and Zn, a coarser mesh of k-points may change the gradient by up to a quarter, or by 0.04 × 10²¹ V/m² where it is small.", "We haven't compared a gradient at Pt1 and Pt2 with measurement, so the known error doesn't cover it."]}, "run_times": {"this_property": ["r²SCAN single point with electric field gradients (10 atoms, 2,646 k-points): 2.1 min on 4 vCPUs (Intel Xeon).", "r²SCAN single point with electric field gradients on a coarser k-mesh as a check (10 atoms, 1,156 k-points): 67 s on 4 vCPUs (Intel Xeon).", "r²SCAN single point (10 atoms, 676 k-points): 49 s on 4 vCPUs (Intel Xeon).", "Together these used 16 vCPU-minutes."]}}